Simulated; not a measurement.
{"material": "amorphous Hf₀.₈Sc₀.₂O₁.₃₈N₀.₃₅ on GaN", "family": "amorphous insulators on GaN and silicon carbide", "design": {"channel": "GaN", "host": "Hf", "guest": "Sc", "share": 0.2, "nitrogen": 0.2}, "what": "one periodic stack of amorphous Hf₀.₈Sc₀.₂O₁.₃₈N₀.₃₅ and GaN(0001), with two interfaces", "formula": "Ga120Hf32Sc8H18N136O61", "method": "Quenched from the melt with the learned potential PET-MAD, and partly relaxed in r²SCAN with the channel's inner planes held. The barriers use this stack's line-up, HSE06 edges for the channel, and dielectric-dependent PBE0 edges for the vibrating glass. The channel is two mirrored halves, whose backs are capped with hydrogen and face each other across a gap.", "check_against_measurements": {"summary": "Barriers for holes were compared with 18 photoemission values from three groups, mostly of simple oxides on GaN. A change of insulator within one group's values was 0.63 eV off, against 1.03 eV for predicting no change, but among the metal oxides alone it was hardly better than predicting no change. Barriers for electrons failed the same check (1.6 eV off, no better than no change), and oxynitrides, the interface's own dipole and the other properties are unchecked.", "properties": {"barrier for holes": {"bar": "missed, with an error in a change of 0.63 eV, where 0.5 was allowed and predicting no change gives 1.03", "least_change_taken_as_resolved": "0.65 eV"}}, "failed": {"barrier for electrons": "an error in a change of 1.63 eV, against a bar of 0.50 and 1.60 for predicting no change"}}, "known_limit": "Against 12 measured cases on GaN and SiC, ten of this method's conduction edges were within about 0.8 eV, as often high as low. MgO's was about 3 eV too low, and that of an oxide of Al and Ti 1.5 eV too high. So a change in the barrier for electrons between insulators was no better than predicting none.", "caveats": ["By our own rule, a cell is partly crystallised if its cations' strongest Bragg peak is over half a perfect crystal's. Glassy ones have 0.15 to 0.4 of it, and some lie between.", "The hybrid's gaps of these glasses can miss those of real films by about 2 eV either way. Silica's is 9.9 eV against a measured 8.9 (Afanas'ev and Stesmans, 2000), and MgO's barriers on GaN are 2.3 eV for holes and 0.1 for electrons, against a measured 1.2 and 2.8 (Supardan and colleagues, 2019)."], "against_photoemission": "This very pair wasn't compared. In the check's HfO₂ on GaN, the barrier for holes is 0.31 eV above the median of 2 series of measurements (whose values span 1.3 eV). Nitrogen moves the valence edge, and this design may miss by another amount.", "quench_ps": 13.8, "partly_crystallised": false, "strongest_bragg_peak_of_the_cations": 0.347, "barriers_ev": {"electrons": 1.008, "holes": 0.47}, "r2scan_gap_at_one_k_point_ev": 2.329, "largest_force_left_ev_angstrom": 0.092, "structure_from_learned_potential": {"lattice_angstrom": [[9.567, 5.524, 0.0], [-9.567, 5.524, 0.0], [0.0, 0.0, 44.5]], "sites_fractional": [["Ga", 0.9981, 0.5003, 0.6329], ["Ga", 0.1709, 0.8306, 0.6296], ["Ga", 0.9993, 0.9999, 0.6282], ["Ga", 0.1638, 0.3342, 0.6286], ["Ga", 0.334, 0.6662, 0.6304], ["Ga", 0.3337, 0.1714, 0.6316], ["Ga", 0.4997, 0.4999, 0.6284], ["Ga", 0.6679, 0.8328, 0.6276], ["Ga", 0.4999, 0.0037, 0.6306], ["Ga", 0.6671, 0.3339, 0.6342], ["Ga", 0.8301, 0.6628, 0.6322], ["Ga", 0.8275, 0.1627, 0.6283], ["N", 0.1651, 0.6627, 0.6159], ["N", 0.3327, 0.0033, 0.6171], ["N", 0.1675, 0.1675, 0.6158], ["N", 0.332, 0.4996, 0.6153], ["N", 0.499, 0.8355, 0.6161], ["N", 0.5016, 0.3331, 0.6164], ["N", 0.6674, 0.6653, 0.6152], ["N", 0.834, 0.999, 0.6141], ["N", 0.6645, 0.1691, 0.6158], ["N", 0.8322, 0.4984, 0.6171], ["N", 0.0009, 0.8312, 0.6169], ["N", 0.996, 0.3336, 0.6166], ["Ga", 0.1659, 0.6653, 0.5722], ["Ga", 0.3334, 0.0008, 0.5725], ["Ga", 0.1675, 0.1668, 0.5719], ["Ga", 0.3334, 0.5003, 0.5717], ["Ga", 0.4994, 0.8336, 0.5722], ["Ga", 0.5009, 0.3329, 0.5726], ["Ga", 0.6676, 0.6663, 0.5717], ["Ga", 0.8336, 0.0001, 0.571], ["Ga", 0.6659, 0.1676, 0.5723], ["Ga", 0.8328, 0.4992, 0.5732], ["Ga", 0.9997, 0.8321, 0.5725], ["Ga", 0.9993, 0.3343, 0.5723], ["N", 0.0, 0.5, 0.5578], ["N", 0.1667, 0.8333, 0.5578], ["N", 0.0, 0.0, 0.5578], ["N", 0.1667, 0.3333, 0.5578], ["N", 0.3333, 0.6667, 0.5578], ["N", 0.3333, 0.1667, 0.5578], ["N", 0.5, 0.5, 0.5578], ["N", 0.6667, 0.8333, 0.5578], ["N", 0.5, 0.0, 0.5578], ["N", 0.6667, 0.3333, 0.5578], ["N", 0.8333, 0.6667, 0.5578], ["N", 0.8333, 0.1667, 0.5578], ["Ga", 0.0, 0.5, 0.5138], ["Ga", 0.1667, 0.8333, 0.5138], ["Ga", 0.0, 0.0, 0.5138], ["Ga", 0.1667, 0.3333, 0.5138], ["Ga", 0.3333, 0.6667, 0.5138], ["Ga", 0.3333, 0.1667, 0.5138], ["Ga", 0.5, 0.5, 0.5138], ["Ga", 0.6667, 0.8333, 0.5138], ["Ga", 0.5, 0.0, 0.5138], ["Ga", 0.6667, 0.3333, 0.5138], ["Ga", 0.8333, 0.6667, 0.5138], ["Ga", 0.8333, 0.1667, 0.5138], ["N", 0.1667, 0.6667, 0.4994], ["N", 0.3333, 1.0, 0.4994], ["N", 0.1667, 0.1667, 0.4994], ["N", 0.3333, 0.5, 0.4994], ["N", 0.5, 0.8333, 0.4994], ["N", 0.5, 0.3333, 0.4994], ["N", 0.6667, 0.6667, 0.4994], ["N", 0.8333, 1.0, 0.4994], ["N", 0.6667, 0.1667, 0.4994], ["N", 0.8333, 0.5, 0.4994], ["N", 0.0, 0.8333, 0.4994], ["N", 1.0, 0.3333, 0.4994], ["Ga", 0.1667, 0.6667, 0.4554], ["Ga", 0.3333, 1.0, 0.4554], ["Ga", 0.1667, 0.1667, 0.4554], ["Ga", 0.3333, 0.5, 0.4554], ["Ga", 0.5, 0.8333, 0.4554], ["Ga", 0.5, 0.3333, 0.4554], ["Ga", 0.6667, 0.6667, 0.4554], ["Ga", 0.8333, 1.0, 0.4554], ["Ga", 0.6667, 0.1667, 0.4554], ["Ga", 0.8333, 0.5, 0.4554], ["Ga", 0.0, 0.8333, 0.4554], ["Ga", 1.0, 0.3333, 0.4554], ["N", 0.0, 0.5, 0.441], ["N", 0.1667, 0.8333, 0.441], ["N", 0.0, 0.0, 0.441], ["N", 0.1667, 0.3333, 0.441], ["N", 0.3333, 0.6667, 0.441], ["N", 0.3333, 0.1667, 0.441], ["N", 0.5, 0.5, 0.441], ["N", 0.6667, 0.8333, 0.441], ["N", 0.5, 0.0, 0.441], ["N", 0.6667, 0.3333, 0.441], ["N", 0.8333, 0.6667, 0.441], ["N", 0.8333, 0.1667, 0.441], ["Ga", 0.0, 0.5, 0.397], ["Ga", 0.1667, 0.8333, 0.397], ["Ga", 0.0, 0.0, 0.397], ["Ga", 0.1667, 0.3333, 0.397], ["Ga", 0.3333, 0.6667, 0.397], ["Ga", 0.3333, 0.1667, 0.397], ["Ga", 0.5, 0.5, 0.397], ["Ga", 0.6667, 0.8333, 0.397], ["Ga", 0.5, 0.0, 0.397], ["Ga", 0.6667, 0.3333, 0.397], ["Ga", 0.8333, 0.6667, 0.397], ["Ga", 0.8333, 0.1667, 0.397], ["N", 0.1667, 0.6667, 0.3827], ["N", 0.3333, 1.0, 0.3827], ["N", 0.1667, 0.1667, 0.3827], ["N", 0.3333, 0.5, 0.3827], ["N", 0.5, 0.8333, 0.3827], ["N", 0.5, 0.3333, 0.3827], ["N", 0.6667, 0.6667, 0.3827], ["N", 0.8333, 1.0, 0.3827], ["N", 0.6667, 0.1667, 0.3827], ["N", 0.8333, 0.5, 0.3827], ["N", 0.0, 0.8333, 0.3827], ["N", 1.0, 0.3333, 0.3827], ["H", 0.3333, 1.0, 0.3597], ["H", 0.1667, 0.1667, 0.3597], ["H", 0.3333, 0.5, 0.3597], ["H", 0.5, 0.8333, 0.3597], ["H", 0.6667, 0.6667, 0.3597], ["H", 0.6667, 0.1667, 0.3597], ["H", 0.8333, 0.5, 0.3597], ["H", 0.0, 0.8333, 0.3597], ["H", 1.0, 0.3333, 0.3597], ["Ga", 0.9927, 0.4946, 0.9996], ["Ga", 0.1668, 0.8321, 0.0029], ["Ga", 0.0055, 0.9987, 0.0004], ["Ga", 0.1678, 0.3338, 0.996], ["Ga", 0.3317, 0.6665, 0.9997], ["Ga", 0.3323, 0.1674, 0.0038], ["Ga", 0.498, 0.4994, 0.0], ["Ga", 0.6638, 0.8345, 0.0012], ["Ga", 0.4974, 0.0005, 0.0007], ["Ga", 0.6659, 0.33, 0.002], ["Ga", 0.8292, 0.6691, 0.9981], ["Ga", 0.8339, 0.1649, 0.0011], ["N", 0.1619, 0.6614, 0.0141], ["N", 0.3319, 0.9997, 0.0161], ["N", 0.1655, 0.1695, 0.0148], ["N", 0.3309, 0.4989, 0.0136], ["N", 0.4966, 0.8327, 0.0152], ["N", 0.501, 0.3349, 0.0152], ["N", 0.6624, 0.6662, 0.0143], ["N", 0.8364, 0.9983, 0.0138], ["N", 0.6672, 0.1638, 0.0152], ["N", 0.8308, 0.5022, 0.0137], ["N", 0.998, 0.8306, 0.0146], ["N", 0.0015, 0.3337, 0.0137], ["Ga", 0.1663, 0.6653, 0.0583], ["Ga", 0.3336, 0.9999, 0.0594], ["Ga", 0.1658, 0.1677, 0.0585], ["Ga", 0.3326, 0.4993, 0.0577], ["Ga", 0.4994, 0.833, 0.0586], ["Ga", 0.5005, 0.3342, 0.059], ["Ga", 0.6661, 0.6663, 0.0582], ["Ga", 0.8339, 0.9997, 0.0582], ["Ga", 0.6668, 0.166, 0.0588], ["Ga", 0.8337, 0.5011, 0.058], ["Ga", 0.9991, 0.8327, 0.0585], ["Ga", 0.0014, 0.3339, 0.0578], ["N", 0.0, 0.5, 0.0727], ["N", 0.1667, 0.8333, 0.0727], ["N", 0.0, 0.0, 0.0727], ["N", 0.1667, 0.3333, 0.0727], ["N", 0.3333, 0.6667, 0.0727], ["N", 0.3333, 0.1667, 0.0727], ["N", 0.5, 0.5, 0.0727], ["N", 0.6667, 0.8333, 0.0727], ["N", 0.5, 0.0, 0.0727], ["N", 0.6667, 0.3333, 0.0727], ["N", 0.8333, 0.6667, 0.0727], ["N", 0.8333, 0.1667, 0.0727], ["Ga", 0.0, 0.5, 0.1167], ["Ga", 0.1667, 0.8333, 0.1167], ["Ga", 0.0, 0.0, 0.1167], ["Ga", 0.1667, 0.3333, 0.1167], ["Ga", 0.3333, 0.6667, 0.1167], ["Ga", 0.3333, 0.1667, 0.1167], ["Ga", 0.5, 0.5, 0.1167], ["Ga", 0.6667, 0.8333, 0.1167], ["Ga", 0.5, 0.0, 0.1167], ["Ga", 0.6667, 0.3333, 0.1167], ["Ga", 0.8333, 0.6667, 0.1167], ["Ga", 0.8333, 0.1667, 0.1167], ["N", 0.1667, 0.6667, 0.1311], ["N", 0.3333, 1.0, 0.1311], ["N", 0.1667, 0.1667, 0.1311], ["N", 0.3333, 0.5, 0.1311], ["N", 0.5, 0.8333, 0.1311], ["N", 0.5, 0.3333, 0.1311], ["N", 0.6667, 0.6667, 0.1311], ["N", 0.8333, 1.0, 0.1311], ["N", 0.6667, 0.1667, 0.1311], ["N", 0.8333, 0.5, 0.1311], ["N", 0.0, 0.8333, 0.1311], ["N", 1.0, 0.3333, 0.1311], ["Ga", 0.1667, 0.6667, 0.1751], ["Ga", 0.3333, 1.0, 0.1751], ["Ga", 0.1667, 0.1667, 0.1751], ["Ga", 0.3333, 0.5, 0.1751], ["Ga", 0.5, 0.8333, 0.1751], ["Ga", 0.5, 0.3333, 0.1751], ["Ga", 0.6667, 0.6667, 0.1751], ["Ga", 0.8333, 1.0, 0.1751], ["Ga", 0.6667, 0.1667, 0.1751], ["Ga", 0.8333, 0.5, 0.1751], ["Ga", 0.0, 0.8333, 0.1751], ["Ga", 1.0, 0.3333, 0.1751], ["N", 0.0, 0.5, 0.1895], ["N", 0.1667, 0.8333, 0.1895], ["N", 0.0, 0.0, 0.1895], ["N", 0.1667, 0.3333, 0.1895], ["N", 0.3333, 0.6667, 0.1895], ["N", 0.3333, 0.1667, 0.1895], ["N", 0.5, 0.5, 0.1895], ["N", 0.6667, 0.8333, 0.1895], ["N", 0.5, 0.0, 0.1895], ["N", 0.6667, 0.3333, 0.1895], ["N", 0.8333, 0.6667, 0.1895], ["N", 0.8333, 0.1667, 0.1895], ["Ga", 0.0, 0.5, 0.2335], ["Ga", 0.1667, 0.8333, 0.2335], ["Ga", 0.0, 0.0, 0.2335], ["Ga", 0.1667, 0.3333, 0.2335], ["Ga", 0.3333, 0.6667, 0.2335], ["Ga", 0.3333, 0.1667, 0.2335], ["Ga", 0.5, 0.5, 0.2335], ["Ga", 0.6667, 0.8333, 0.2335], ["Ga", 0.5, 0.0, 0.2335], ["Ga", 0.6667, 0.3333, 0.2335], ["Ga", 0.8333, 0.6667, 0.2335], ["Ga", 0.8333, 0.1667, 0.2335], ["N", 0.1667, 0.6667, 0.2478], ["N", 0.3333, 1.0, 0.2478], ["N", 0.1667, 0.1667, 0.2478], ["N", 0.3333, 0.5, 0.2478], ["N", 0.5, 0.8333, 0.2478], ["N", 0.5, 0.3333, 0.2478], ["N", 0.6667, 0.6667, 0.2478], ["N", 0.8333, 1.0, 0.2478], ["N", 0.6667, 0.1667, 0.2478], ["N", 0.8333, 0.5, 0.2478], ["N", 0.0, 0.8333, 0.2478], ["N", 1.0, 0.3333, 0.2478], ["H", 0.3333, 1.0, 0.2708], ["H", 0.1667, 0.1667, 0.2708], ["H", 0.3333, 0.5, 0.2708], ["H", 0.5, 0.8333, 0.2708], ["H", 0.6667, 0.6667, 0.2708], ["H", 0.6667, 0.1667, 0.2708], ["H", 0.8333, 0.5, 0.2708], ["H", 0.0, 0.8333, 0.2708], ["H", 1.0, 0.3333, 0.2708], ["Hf", 0.4889, 0.8476, 0.9357], ["Hf", 0.6359, 0.9626, 0.808], ["O", 0.6505, 0.8501, 0.9595], ["Hf", 0.4309, 0.6695, 0.7498], ["N", 0.3, 0.9874, 0.8572], ["N", 0.4293, 0.8738, 0.8916], ["O", 0.5648, 0.0561, 0.7267], ["N", 0.5217, 0.6825, 0.9106], ["Sc", 0.6413, 0.6628, 0.6953], ["Sc", 0.9589, 0.8782, 0.882], ["O", 0.9993, 0.5127, 0.6756], ["O", 0.592, 0.7967, 0.7232], ["O", 0.4742, 0.3553, 0.7932], ["O", 0.9158, 0.3795, 0.7327], ["O", 0.7807, 0.6892, 0.8914], ["O", 0.3056, 0.0221, 0.7311], ["Hf", 0.7974, 0.0808, 0.8788], ["O", 0.0284, 0.9336, 0.7278], ["O", 0.3996, 0.2786, 0.7297], ["N", 0.9448, 0.2582, 0.9032], ["Hf", 0.7262, 0.7626, 0.9283], ["O", 0.6488, 0.3179, 0.7369], ["O", 0.7444, 0.37, 0.8022], ["Sc", 0.8001, 0.2953, 0.9314], ["Hf", 0.6194, 0.4939, 0.8735], ["O", 0.8706, 0.681, 0.7889], ["O", 0.6407, 0.8828, 0.8507], ["O", 0.6572, 0.3109, 0.9606], ["O", 0.1013, 0.7337, 0.8343], ["N", 0.8458, 0.9585, 0.9062], ["Hf", 0.983, 0.0824, 0.8079], ["O", 0.1411, 0.2256, 0.7231], ["Hf", 0.4785, 0.7166, 0.8682], ["O", 0.3597, 0.073, 0.7927], ["Sc", 0.0122, 0.7844, 0.7579], ["Hf", 0.0122, 0.8313, 0.6888], ["O", 0.0446, 0.0132, 0.9583], ["N", 0.4987, 0.2816, 0.8542], ["O", 0.5766, 0.6192, 0.7763], ["N", 0.6673, 0.3328, 0.677], ["O", 0.4598, 0.5223, 0.7255], ["Hf", 0.8239, 0.4821, 0.7036], ["O", 0.5225, 0.5827, 0.8438], ["O", 0.9741, 0.4917, 0.9563], ["N", 0.1707, 0.3326, 0.9527], ["O", 0.1104, 0.7993, 0.9058], ["Sc", 0.7066, 0.6953, 0.81], ["N", 0.1967, 0.5667, 0.9024], ["Hf", 0.856, 0.2785, 0.8207], ["O", 0.2469, 0.3685, 0.8558], ["Sc", 0.0829, 0.3881, 0.7619], ["O", 0.4811, 0.9887, 0.96], ["O", 0.1532, 0.3181, 0.6704], ["O", 0.7323, 0.5825, 0.7279], ["O", 0.172, 0.8331, 0.9607], ["Hf", 0.5049, 0.0893, 0.8774], ["O", 0.5959, 0.0986, 0.7818], ["O", 0.4855, 0.4782, 0.9577], ["Hf", 0.2981, 0.2092, 0.8723], ["Hf", 0.5055, 0.3217, 0.9368], ["Hf", 0.1368, 0.6497, 0.9371], ["O", 0.8499, 0.1735, 0.9594], ["O", 0.4875, 0.5046, 0.67], ["Sc", 0.0787, 0.3946, 0.8723], ["O", 0.3395, 0.1643, 0.9621], ["O", 0.1301, 0.074, 0.901], ["N", 0.6501, 0.1286, 0.8403], ["N", 0.9414, 0.1749, 0.844], ["N", 0.8283, 0.6662, 0.6752], ["O", 0.1599, 0.2543, 0.783], ["O", 0.5093, 0.0218, 0.6726], ["O", 0.3357, 0.7812, 0.7325], ["O", 0.8106, 0.1228, 0.6688], ["Hf", 0.5017, 0.1813, 0.7009], ["O", 0.7825, 0.9058, 0.8005], ["Hf", 0.7587, 0.1999, 0.7484], ["O", 0.7519, 0.5692, 0.8393], ["O", 0.022, 0.6848, 0.7209], ["Hf", 0.5437, 0.2263, 0.8127], ["Hf", 0.2323, 0.6682, 0.8031], ["O", 0.2141, 0.1587, 0.829], ["Hf", 0.1979, 0.1109, 0.7475], ["N", 0.0374, 0.4966, 0.7951], ["Hf", 0.9966, 0.1575, 0.9349], ["Hf", 0.1849, 0.6488, 0.7003], ["Hf", 0.5646, 0.45, 0.7516], ["Hf", 0.2334, 0.7872, 0.873], ["O", 0.1708, 0.8172, 0.6719], ["O", 0.2204, 0.5221, 0.7299], ["O", 0.6646, 0.8267, 0.669], ["Hf", 0.4014, 0.9529, 0.7601], ["O", 0.2948, 0.5254, 0.7885], ["O", 0.9902, 0.9203, 0.839], ["N", 0.3226, 0.67, 0.9564], ["O", 0.0768, 0.9827, 0.7822], ["O", 0.1919, 0.8156, 0.7817], ["Sc", 0.98, 0.1492, 0.6921], ["Hf", 0.1801, 0.95, 0.8189], ["Hf", 0.3236, 0.3601, 0.6955], ["O", 0.6649, 0.3944, 0.9064], ["O", 0.2969, 0.6711, 0.8453], ["Hf", 0.6441, 0.9679, 0.6949], ["O", 0.9386, 0.4402, 0.852], ["N", 0.4517, 0.8154, 0.788], ["Hf", 0.2039, 0.003, 0.9364], ["N", 0.8787, 0.1816, 0.7835], ["O", 0.3189, 0.6596, 0.6713], ["O", 0.4091, 0.3863, 0.9019], ["O", 0.6657, 0.1217, 0.906], ["O", 0.351, 0.2044, 0.6743], ["Hf", 0.9132, 0.5657, 0.8185], ["O", 0.3925, 0.1367, 0.9094], ["Hf", 0.3266, 0.5035, 0.9298], ["O", 0.8119, 0.7001, 0.9586], ["O", 0.0027, 0.9992, 0.6705], ["O", 0.8128, 0.0817, 0.7229], ["Hf", 0.3182, 0.3781, 0.8129]]}, "structure_after_r2scan": {"lattice_angstrom": [[9.567, 5.524, 0.0], [-9.567, 5.524, 0.0], [0.0, 0.0, 44.5]], "sites_fractional": [["Ga", 0.9993, 0.5013, 0.6329], ["Ga", 0.172, 0.831, 0.6294], ["Ga", 0.0009, 0.0004, 0.6283], ["Ga", 0.165, 0.3342, 0.6289], ["Ga", 0.3342, 0.6661, 0.6305], ["Ga", 0.3356, 0.1717, 0.6313], ["Ga", 0.5006, 0.5, 0.6284], ["Ga", 0.6687, 0.833, 0.6277], ["Ga", 0.5016, 0.0036, 0.6306], ["Ga", 0.6689, 0.3345, 0.6339], ["Ga", 0.8315, 0.6638, 0.6324], ["Ga", 0.8295, 0.1629, 0.6287], ["N", 0.1661, 0.6632, 0.6158], ["N", 0.3345, 0.0035, 0.617], ["N", 0.169, 0.1681, 0.6157], ["N", 0.3327, 0.4997, 0.6154], ["N", 0.4998, 0.8353, 0.6162], ["N", 0.503, 0.3336, 0.6162], ["N", 0.6681, 0.6657, 0.6152], ["N", 0.8352, 0.9991, 0.6142], ["N", 0.6664, 0.169, 0.6159], ["N", 0.8339, 0.4995, 0.6171], ["N", 0.0023, 0.832, 0.6167], ["N", 0.9975, 0.3342, 0.6168], ["Ga", 0.1659, 0.6653, 0.5723], ["Ga", 0.3337, 0.0009, 0.5726], ["Ga", 0.1677, 0.167, 0.572], ["Ga", 0.3334, 0.5004, 0.5719], ["Ga", 0.4994, 0.8338, 0.5723], ["Ga", 0.5012, 0.3331, 0.5726], ["Ga", 0.6676, 0.6663, 0.5718], ["Ga", 0.8337, 0.0001, 0.5712], ["Ga", 0.6663, 0.1678, 0.5724], ["Ga", 0.8331, 0.4995, 0.5733], ["Ga", 0.9997, 0.8322, 0.5725], ["Ga", 0.9995, 0.3343, 0.5725], ["N", 0.0, 0.5, 0.5578], ["N", 0.1667, 0.8333, 0.5578], ["N", 0.0, 0.0, 0.5578], ["N", 0.1667, 0.3333, 0.5578], ["N", 0.3333, 0.6667, 0.5578], ["N", 0.3333, 0.1667, 0.5578], ["N", 0.5, 0.5, 0.5578], ["N", 0.6667, 0.8333, 0.5578], ["N", 0.5, 0.0, 0.5578], ["N", 0.6667, 0.3333, 0.5578], ["N", 0.8333, 0.6667, 0.5578], ["N", 0.8333, 0.1667, 0.5578], ["Ga", 0.0, 0.5, 0.5138], ["Ga", 0.1667, 0.8333, 0.5138], ["Ga", 0.0, 0.0, 0.5138], ["Ga", 0.1667, 0.3333, 0.5138], ["Ga", 0.3333, 0.6667, 0.5138], ["Ga", 0.3333, 0.1667, 0.5138], ["Ga", 0.5, 0.5, 0.5138], ["Ga", 0.6667, 0.8333, 0.5138], ["Ga", 0.5, 0.0, 0.5138], ["Ga", 0.6667, 0.3333, 0.5138], ["Ga", 0.8333, 0.6667, 0.5138], ["Ga", 0.8333, 0.1667, 0.5138], ["N", 0.1667, 0.6667, 0.4994], ["N", 0.3333, 1.0, 0.4994], ["N", 0.1667, 0.1667, 0.4994], ["N", 0.3333, 0.5, 0.4994], ["N", 0.5, 0.8333, 0.4994], ["N", 0.5, 0.3333, 0.4994], ["N", 0.6667, 0.6667, 0.4994], ["N", 0.8333, 1.0, 0.4994], ["N", 0.6667, 0.1667, 0.4994], ["N", 0.8333, 0.5, 0.4994], ["N", 0.0, 0.8333, 0.4994], ["N", 1.0, 0.3333, 0.4994], ["Ga", 0.1667, 0.6667, 0.4554], ["Ga", 0.3333, 1.0, 0.4554], ["Ga", 0.1667, 0.1667, 0.4554], ["Ga", 0.3333, 0.5, 0.4554], ["Ga", 0.5, 0.8333, 0.4554], ["Ga", 0.5, 0.3333, 0.4554], ["Ga", 0.6667, 0.6667, 0.4554], ["Ga", 0.8333, 1.0, 0.4554], ["Ga", 0.6667, 0.1667, 0.4554], ["Ga", 0.8333, 0.5, 0.4554], ["Ga", 0.0, 0.8333, 0.4554], ["Ga", 1.0, 0.3333, 0.4554], ["N", 0.0, 0.5, 0.441], ["N", 0.1667, 0.8333, 0.441], ["N", 0.0, 0.0, 0.441], ["N", 0.1667, 0.3333, 0.441], ["N", 0.3333, 0.6667, 0.441], ["N", 0.3333, 0.1667, 0.441], ["N", 0.5, 0.5, 0.441], ["N", 0.6667, 0.8333, 0.441], ["N", 0.5, 0.0, 0.441], ["N", 0.6667, 0.3333, 0.441], ["N", 0.8333, 0.6667, 0.441], ["N", 0.8333, 0.1667, 0.441], ["Ga", 0.0, 0.5, 0.397], ["Ga", 0.1667, 0.8333, 0.397], ["Ga", 0.0, 0.0, 0.397], ["Ga", 0.1667, 0.3333, 0.397], ["Ga", 0.3333, 0.6667, 0.397], ["Ga", 0.3333, 0.1667, 0.397], ["Ga", 0.5, 0.5, 0.397], ["Ga", 0.6667, 0.8333, 0.397], ["Ga", 0.5, 0.0, 0.397], ["Ga", 0.6667, 0.3333, 0.397], ["Ga", 0.8333, 0.6667, 0.397], ["Ga", 0.8333, 0.1667, 0.397], ["N", 0.1667, 0.6667, 0.3827], ["N", 0.3333, 1.0, 0.3827], ["N", 0.1667, 0.1667, 0.3827], ["N", 0.3333, 0.5, 0.3827], ["N", 0.5, 0.8333, 0.3827], ["N", 0.5, 0.3333, 0.3827], ["N", 0.6667, 0.6667, 0.3827], ["N", 0.8333, 1.0, 0.3827], ["N", 0.6667, 0.1667, 0.3827], ["N", 0.8333, 0.5, 0.3827], ["N", 0.0, 0.8333, 0.3827], ["N", 1.0, 0.3333, 0.3827], ["H", 0.3333, 1.0, 0.3597], ["H", 0.1667, 0.1667, 0.3597], ["H", 0.3333, 0.5, 0.3597], ["H", 0.5, 0.8333, 0.3597], ["H", 0.6667, 0.6667, 0.3597], ["H", 0.6667, 0.1667, 0.3597], ["H", 0.8333, 0.5, 0.3597], ["H", 0.0, 0.8333, 0.3597], ["H", 1.0, 0.3333, 0.3597], ["Ga", 0.9938, 0.4957, 0.9995], ["Ga", 0.1674, 0.8327, 0.0026], ["Ga", 0.0061, 0.9989, 0.0003], ["Ga", 0.1685, 0.3342, 0.9959], ["Ga", 0.3328, 0.668, 0.9992], ["Ga", 0.3329, 0.1678, 0.0036], ["Ga", 0.4991, 0.4999, 0.9998], ["Ga", 0.6648, 0.8354, 0.001], ["Ga", 0.4976, 0.001, 0.0004], ["Ga", 0.6668, 0.3309, 0.0017], ["Ga", 0.8299, 0.6697, 0.9982], ["Ga", 0.8345, 0.1658, 0.001], ["N", 0.163, 0.6624, 0.0141], ["N", 0.3325, 0.0002, 0.016], ["N", 0.1662, 0.1697, 0.0148], ["N", 0.3322, 0.5, 0.0134], ["N", 0.4978, 0.8338, 0.015], ["N", 0.5017, 0.3352, 0.0152], ["N", 0.6633, 0.6672, 0.0143], ["N", 0.8373, 0.9991, 0.0138], ["N", 0.6676, 0.1644, 0.015], ["N", 0.8317, 0.5028, 0.0137], ["N", 0.9989, 0.8312, 0.0147], ["N", 0.002, 0.3344, 0.0137], ["Ga", 0.1663, 0.6654, 0.0582], ["Ga", 0.3337, 0.9999, 0.0592], ["Ga", 0.166, 0.1678, 0.0584], ["Ga", 0.3326, 0.4995, 0.0574], ["Ga", 0.4993, 0.833, 0.0584], ["Ga", 0.5006, 0.3344, 0.0588], ["Ga", 0.6661, 0.6664, 0.058], ["Ga", 0.8341, 0.9998, 0.0582], ["Ga", 0.6667, 0.1659, 0.0586], ["Ga", 0.8337, 0.5013, 0.0579], ["Ga", 0.9992, 0.8328, 0.0584], ["Ga", 0.0015, 0.334, 0.0577], ["N", 0.0, 0.5, 0.0727], ["N", 0.1667, 0.8333, 0.0727], ["N", 0.0, 0.0, 0.0727], ["N", 0.1667, 0.3333, 0.0727], ["N", 0.3333, 0.6667, 0.0727], ["N", 0.3333, 0.1667, 0.0727], ["N", 0.5, 0.5, 0.0727], ["N", 0.6667, 0.8333, 0.0727], ["N", 0.5, 0.0, 0.0727], ["N", 0.6667, 0.3333, 0.0727], ["N", 0.8333, 0.6667, 0.0727], ["N", 0.8333, 0.1667, 0.0727], ["Ga", 0.0, 0.5, 0.1167], ["Ga", 0.1667, 0.8333, 0.1167], ["Ga", 0.0, 0.0, 0.1167], ["Ga", 0.1667, 0.3333, 0.1167], ["Ga", 0.3333, 0.6667, 0.1167], ["Ga", 0.3333, 0.1667, 0.1167], ["Ga", 0.5, 0.5, 0.1167], ["Ga", 0.6667, 0.8333, 0.1167], ["Ga", 0.5, 0.0, 0.1167], ["Ga", 0.6667, 0.3333, 0.1167], ["Ga", 0.8333, 0.6667, 0.1167], ["Ga", 0.8333, 0.1667, 0.1167], ["N", 0.1667, 0.6667, 0.1311], ["N", 0.3333, 1.0, 0.1311], ["N", 0.1667, 0.1667, 0.1311], ["N", 0.3333, 0.5, 0.1311], ["N", 0.5, 0.8333, 0.1311], ["N", 0.5, 0.3333, 0.1311], ["N", 0.6667, 0.6667, 0.1311], ["N", 0.8333, 1.0, 0.1311], ["N", 0.6667, 0.1667, 0.1311], ["N", 0.8333, 0.5, 0.1311], ["N", 0.0, 0.8333, 0.1311], ["N", 1.0, 0.3333, 0.1311], ["Ga", 0.1667, 0.6667, 0.1751], ["Ga", 0.3333, 1.0, 0.1751], ["Ga", 0.1667, 0.1667, 0.1751], ["Ga", 0.3333, 0.5, 0.1751], ["Ga", 0.5, 0.8333, 0.1751], ["Ga", 0.5, 0.3333, 0.1751], ["Ga", 0.6667, 0.6667, 0.1751], ["Ga", 0.8333, 1.0, 0.1751], ["Ga", 0.6667, 0.1667, 0.1751], ["Ga", 0.8333, 0.5, 0.1751], ["Ga", 0.0, 0.8333, 0.1751], ["Ga", 1.0, 0.3333, 0.1751], ["N", 0.0, 0.5, 0.1895], ["N", 0.1667, 0.8333, 0.1895], ["N", 0.0, 0.0, 0.1895], ["N", 0.1667, 0.3333, 0.1895], ["N", 0.3333, 0.6667, 0.1895], ["N", 0.3333, 0.1667, 0.1895], ["N", 0.5, 0.5, 0.1895], ["N", 0.6667, 0.8333, 0.1895], ["N", 0.5, 0.0, 0.1895], ["N", 0.6667, 0.3333, 0.1895], ["N", 0.8333, 0.6667, 0.1895], ["N", 0.8333, 0.1667, 0.1895], ["Ga", 0.0, 0.5, 0.2335], ["Ga", 0.1667, 0.8333, 0.2335], ["Ga", 0.0, 0.0, 0.2335], ["Ga", 0.1667, 0.3333, 0.2335], ["Ga", 0.3333, 0.6667, 0.2335], ["Ga", 0.3333, 0.1667, 0.2335], ["Ga", 0.5, 0.5, 0.2335], ["Ga", 0.6667, 0.8333, 0.2335], ["Ga", 0.5, 0.0, 0.2335], ["Ga", 0.6667, 0.3333, 0.2335], ["Ga", 0.8333, 0.6667, 0.2335], ["Ga", 0.8333, 0.1667, 0.2335], ["N", 0.1667, 0.6667, 0.2478], ["N", 0.3333, 1.0, 0.2478], ["N", 0.1667, 0.1667, 0.2478], ["N", 0.3333, 0.5, 0.2478], ["N", 0.5, 0.8333, 0.2478], ["N", 0.5, 0.3333, 0.2478], ["N", 0.6667, 0.6667, 0.2478], ["N", 0.8333, 1.0, 0.2478], ["N", 0.6667, 0.1667, 0.2478], ["N", 0.8333, 0.5, 0.2478], ["N", 0.0, 0.8333, 0.2478], ["N", 1.0, 0.3333, 0.2478], ["H", 0.3333, 1.0, 0.2708], ["H", 0.1667, 0.1667, 0.2708], ["H", 0.3333, 0.5, 0.2708], ["H", 0.5, 0.8333, 0.2708], ["H", 0.6667, 0.6667, 0.2708], ["H", 0.6667, 0.1667, 0.2708], ["H", 0.8333, 0.5, 0.2708], ["H", 0.0, 0.8333, 0.2708], ["H", 1.0, 0.3333, 0.2708], ["Hf", 0.4942, 0.8511, 0.9352], ["Hf", 0.6344, 0.9614, 0.8083], ["O", 0.6539, 0.851, 0.9594], ["Hf", 0.4323, 0.6696, 0.7498], ["N", 0.3058, 0.9887, 0.8557], ["N", 0.4315, 0.8746, 0.8913], ["O", 0.5689, 0.0581, 0.7268], ["N", 0.5235, 0.6829, 0.9103], ["Sc", 0.6422, 0.663, 0.6954], ["Sc", 0.9616, 0.8754, 0.8822], ["O", 0.0002, 0.5135, 0.6754], ["O", 0.5943, 0.7965, 0.7233], ["O", 0.4766, 0.3591, 0.7931], ["O", 0.9184, 0.3814, 0.7325], ["O", 0.7828, 0.6855, 0.8919], ["O", 0.3081, 0.0217, 0.7299], ["Hf", 0.7973, 0.077, 0.8789], ["O", 0.0334, 0.9354, 0.728], ["O", 0.405, 0.279, 0.7295], ["N", 0.9445, 0.256, 0.9033], ["Hf", 0.727, 0.7604, 0.9283], ["O", 0.6526, 0.3202, 0.7365], ["O", 0.7429, 0.3691, 0.8019], ["Sc", 0.7991, 0.2933, 0.9308], ["Hf", 0.619, 0.4917, 0.8734], ["O", 0.8695, 0.681, 0.7889], ["O", 0.6411, 0.88, 0.8505], ["O", 0.6585, 0.3118, 0.9605], ["O", 0.1025, 0.7349, 0.8337], ["N", 0.8473, 0.9556, 0.9059], ["Hf", 0.9841, 0.084, 0.8077], ["O", 0.148, 0.2246, 0.7233], ["Hf", 0.478, 0.715, 0.8679], ["O", 0.3549, 0.0799, 0.7899], ["Sc", 0.0121, 0.7848, 0.758], ["Hf", 0.0159, 0.8323, 0.6891], ["O", 0.0467, 0.0132, 0.9583], ["N", 0.4969, 0.281, 0.8536], ["O", 0.5797, 0.6221, 0.776], ["N", 0.6706, 0.3342, 0.6767], ["O", 0.4614, 0.5221, 0.7254], ["Hf", 0.8257, 0.4818, 0.7039], ["O", 0.5223, 0.5812, 0.8436], ["O", 0.9778, 0.4925, 0.9564], ["N", 0.1726, 0.3324, 0.9528], ["O", 0.1142, 0.8, 0.9055], ["Sc", 0.7079, 0.6973, 0.8102], ["N", 0.1979, 0.563, 0.903], ["Hf", 0.857, 0.2806, 0.821], ["O", 0.2478, 0.369, 0.8561], ["Sc", 0.0847, 0.3875, 0.7629], ["O", 0.4818, 0.9888, 0.9598], ["O", 0.1561, 0.3163, 0.6705], ["O", 0.7349, 0.5846, 0.7278], ["O", 0.1738, 0.8336, 0.9607], ["Hf", 0.5096, 0.0952, 0.877], ["O", 0.5941, 0.0972, 0.7819], ["O", 0.4892, 0.479, 0.9577], ["Hf", 0.2972, 0.2099, 0.8724], ["Hf", 0.506, 0.3202, 0.9366], ["Hf", 0.1377, 0.6497, 0.9365], ["O", 0.8515, 0.1735, 0.9594], ["O", 0.4896, 0.5038, 0.6699], ["Sc", 0.0796, 0.395, 0.8721], ["O", 0.341, 0.1647, 0.962], ["O", 0.1314, 0.0713, 0.9007], ["N", 0.6491, 0.1282, 0.8402], ["N", 0.9393, 0.1734, 0.8439], ["N", 0.8309, 0.6684, 0.6752], ["O", 0.1637, 0.2552, 0.7831], ["O", 0.5141, 0.0228, 0.6724], ["O", 0.341, 0.7842, 0.7316], ["O", 0.8161, 0.1222, 0.669], ["Hf", 0.5058, 0.1822, 0.7009], ["O", 0.7827, 0.9089, 0.8001], ["Hf", 0.7621, 0.203, 0.7486], ["O", 0.7513, 0.5678, 0.8393], ["O", 0.0244, 0.6859, 0.7209], ["Hf", 0.5414, 0.2259, 0.8118], ["Hf", 0.2325, 0.6684, 0.8036], ["O", 0.2111, 0.1565, 0.8294], ["Hf", 0.2045, 0.111, 0.7483], ["N", 0.0373, 0.4978, 0.7952], ["Hf", 0.9983, 0.1581, 0.9352], ["Hf", 0.1858, 0.6478, 0.7008], ["Hf", 0.568, 0.4523, 0.7516], ["Hf", 0.2366, 0.7911, 0.8724], ["O", 0.1723, 0.8182, 0.6714], ["O", 0.2218, 0.5237, 0.7306], ["O", 0.6654, 0.8272, 0.669], ["Hf", 0.4021, 0.9532, 0.7595], ["O", 0.2954, 0.5253, 0.7892], ["O", 0.9884, 0.9157, 0.839], ["N", 0.325, 0.672, 0.9559], ["O", 0.0748, 0.9812, 0.7821], ["O", 0.1939, 0.8168, 0.7811], ["Sc", 0.985, 0.1487, 0.693], ["Hf", 0.18, 0.9517, 0.8186], ["Hf", 0.3272, 0.3582, 0.6956], ["O", 0.6643, 0.3848, 0.9053], ["O", 0.2944, 0.669, 0.8458], ["Hf", 0.6483, 0.9695, 0.6953], ["O", 0.9398, 0.4415, 0.8522], ["N", 0.4516, 0.815, 0.7878], ["Hf", 0.2064, 0.0032, 0.9363], ["N", 0.8858, 0.1891, 0.7833], ["O", 0.3167, 0.6569, 0.6712], ["O", 0.4125, 0.3874, 0.902], ["O", 0.666, 0.1166, 0.9062], ["O", 0.355, 0.2041, 0.6738], ["Hf", 0.9133, 0.5673, 0.8184], ["O", 0.392, 0.1367, 0.9092], ["Hf", 0.3269, 0.5042, 0.9297], ["O", 0.8144, 0.6991, 0.9585], ["O", 0.0063, 0.9993, 0.6705], ["O", 0.8165, 0.0843, 0.7234], ["Hf", 0.3205, 0.3792, 0.8131]]}, "definitions": "The barrier for holes is the channel's valence edge less the insulator's, and that for electrons is the insulator's conduction edge less the channel's. By our own rule, the glass's valence edge passes over one filled level for every 20 anions, which in oxides usually puts it 0.2 to 0.7 eV under the highest, and with nitrogen can put it further. Its conduction edge passes over up to as many empty levels that are spread over fewer than ten atoms.", "run_times": ["r²SCAN and HSE06 on the channel's crystal (4 atoms): 11 s on 16 vCPUs (Intel Xeon).", "melt, quench and vibrations of the glass with PET-MAD, 6 runs (109 atoms): 2,616 to 2,756 s each on 4 vCPUs (AMD EPYC).", "r²SCAN relaxation of the glass in the DFT code, 6 runs (109 atoms): 191 to 831 s each on 16 vCPUs (AMD EPYC, Intel Xeon).", "levels of the glass in the DFT code, once with HSE06 and twice with dielectric-dependent PBE0, 6 runs (109 atoms): 595 to 1,064 s each on 16 vCPUs (AMD EPYC, Intel Xeon).", "melt and quench of the insulator on the channel with PET-MAD, 10 runs (285 atoms): 974 to 1,470 s each on 16 vCPUs (AMD EPYC, Intel Xeon).", "r²SCAN relaxation of the stack in the DFT code, 10 runs (375 atoms): 334 to 789 s each on 16 vCPUs (AMD EPYC, Intel Xeon)."]}